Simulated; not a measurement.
{"formula": "Hf3Ni4Bi2Sb2", "space_group": "I-42m", "property": "band gap", "method": {"name": "HSE06, without phonons or spin–orbit coupling, but for the values that name the coupling", "program": "dft", "known_error": "In our tests on eight compounds of Cr, Fe, Co or Ni without moments, HSE06's gap was always wider than the measured one, by 0.5 to 2.3 eV, about as much as it lay above plain r²SCAN's."}, "notes": ["HSE06's band edges were sought on its k-mesh, at points where the ground state's bands lie at or near their edges, and where its own levels pointed to a narrower gap. So a place that symmetry doesn't fix is usually taken from those bands, and is only rough.", "The change that spin–orbit coupling makes to the gap is from HSE06 made self-consistent with it.", "Coordinates of k are in the reciprocal axes of the conventional cell."], "structure": {"cell": {"a": 6.129, "c": 11.95}, "sites": [["Hf", "2a", 0, 0, 0], ["Hf", "4d", 0, 0.5, 0.25], ["Ni", "8i", 0.2359, 0.2359, 0.1261], ["Bi", "4e", 0, 0, 0.2689], ["Sb", "4c", 0, 0.5, 0]], "relaxed_in": "r²SCAN", "starting_structure": "a calculated one from the Open Quantum Materials Database"}, "values": {"band_gap_eV": 0.77, "gap_type": "indirect", "valence_top_at": "Γ", "conduction_bottom_at": "near k = (0.08, 0, 1)", "least_direct_gap_eV": 1.22, "least_direct_gap_at": "near k = (0.11, 0.11, 0)", "band_gap_with_spin_orbit_eV": 0.72, "least_direct_gap_with_spin_orbit_eV": 1.1}, "ground_state": {"method": "r²SCAN", "program": "dft", "energy_above_hull_meV_per_atom": 11, "band_gap_eV": 0.68, "band_gap_with_spin_orbit_eV": 0.64, "magnetic_order": "none"}, "run_times": {"this_property": ["HSE06 single point with band energies, 2 runs (11 atoms): 18 s (16 k-points, bands at 2 k-points) and 50 s (75 k-points, bands at 9 k-points) on 16 vCPUs (AMD EPYC).", "HSE06+SOC single point with band energies (11 atoms, 16 k-points, bands at 2 k-points): 1.8 min on 32 vCPUs (AMD EPYC).", "Together these used 76 vCPU-minutes."]}}